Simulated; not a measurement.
{"formula": "SnS2", "space_group": "P-3m1", "property": "Mössbauer parameters", "of": {"nucleus": "119Sn"}, "method": {"name": "r²SCAN+rVV10", "program": "dft", "known_error": "In our tests its isomer shifts missed 27 measured ones by 0.12 mm/s on average, and its splittings were typically a quarter off, and too large for tin(II)."}, "notes": ["The parameters are for atoms at rest. The splitting has the sign of eQVzz, for the excited nucleus's tabulated quadrupole moment Q of −132 mb (Stone, IAEA, INDC(NDS)-0833, 2021).", "The isomer shift is against CaSnO₃ or SnO₂, from the density at the nucleus by a straight line that is fitted to measured shifts. How well it ranks similar crystals hasn't been tested.", "Spin–orbit coupling is left out, which can move the gradients at and beside Sn. In our tests it moved some heavy elements' by next to nothing, and Bi's in Bi₂Se₃ by over half.", "The remaining notes are on the crystal's structure and ground state.", "The gap in r²SCAN+rVV10 is typically 20 to 30% too narrow, by our tests."], "values": {"sites": {"Sn": {"isomer_shift_mm_per_s": 1.08, "quadrupole_splitting_mm_per_s": -0.08, "Vzz_1e21_V_per_m2": 1.02, "asymmetry": 0, "Vzz_axis": "along c"}}}, "structure": {"cell": {"a": 3.661, "c": 5.965}, "sites": [["Sn", "1a", 0, 0, 0], ["S", "2d", "1/3", "2/3", 0.2455]], "relaxed_in": "r²SCAN+rVV10", "starting_structure": "a calculated one from the Materials Project"}, "measured": ["The measured isomer shift of its Sn atoms is 0.98 mm/s, against CaSnO₃ (quoted by Kurian and Filatov, Journal of Chemical Physics, 2009)."], "ground_state": {"method": "r²SCAN+rVV10", "program": "dft", "energy_above_hull_meV_per_atom": 0, "magnetic_order": "none"}, "notes_on_the_results": {"notes": ["By Löwdin's projections, Sn's valence shell holds 1.17 s and 2.00 p electrons, of which the p orbital along the axis of Vzz holds 0.66 electrons, and the two across it 0.67 each on average. These counts move charge from anions to cations, so they compare only between sites with like neighbours, and to about 0.03 electron. So small an imbalance says little about the gradient. In a few test crystals an s electron was worth about +3.6 mm/s of shift, and a p electron −0.4."]}, "run_times": {"this_property": ["r²SCAN+rVV10 single point with electric field gradients (3 atoms, 700 k-points): 4 s on 4 vCPUs (AMD EPYC).", "r²SCAN+rVV10 single point (3 atoms, 700 k-points): 3 s on 4 vCPUs (AMD EPYC).", "Together these used 28 vCPU-seconds."]}}